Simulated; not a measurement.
{"series": "surface segregation, as the crystal changes (dopant: Ga; face: (001)-2×1; cover: none)", "what_changes": "the crystal", "about": "These values are gathered from the members' own records, and the series may have further members that aren't given here. A pair of members is compared in the methods that have both. The methods disagree on it if two put it in opposite orders, each by more than any stated margin, and it's otherwise too close to tell if one is within that margin. Signs are counted likewise. A percentage is null where the mean size is within the margin. Agreement between methods doesn't show that they're right.", "quantities": [{"quantity": "the segregation energy from a deep layer to the lowest site in the outermost layer of the atoms that it replaces, with any cover left in place, in eV", "methods_and_checks": ["Plane-wave PAW DFT on slabs in the DFT code, with no zero-point terms. The structures were relaxed with r²SCAN+rVV10, and any other method is a single point on those. This sort of step missed our check against measurements. Against 6 measured segregation enthalpies on Si(001) and Ge(001), r²SCAN+rVV10 was off by 0.29 eV on average (53% of their mean size), and too low in 4. On the same structures the error was 0.30 eV (53%) in HSE06-D3(BJ), 0.26 eV (47%) in rev-vdW-DF2, 0.28 eV (51%) in RPBE. Of 9 differences over 0.3 eV between those cases, r²SCAN+rVV10 had the right sign in 8, and was off by 0.39 eV (72%) on average. The references are all one laboratory's, from growth that may not have reached equilibrium, and no compound was checked. RPBE has no dispersion term, so can put a state that dispersion binds, as it does a large adsorbed molecule, far too high. The methods' agreement is therefore also counted without it. "], "members": [{"member": "Ge, in a cell of four dimers", "note": "Its own record lists a doubt.", "r²SCAN+rVV10": -0.32, "HSE06-D3(BJ)": -0.36, "rev-vdW-DF2": -0.29, "RPBE": -0.35}, {"member": "Si", "note": "Its own record lists a doubt. On a finer k-mesh, r²SCAN+rVV10 gives -1.21 eV. The program warned of one of its states in HSE06-D3(BJ).", "r²SCAN+rVV10": -1.23, "HSE06-D3(BJ)": -1.4, "rev-vdW-DF2": -1.05, "RPBE": -1.1}], "agreement": {"margin": 0.03, "all methods but RPBE": {"on_each_member's_sign": {"agree": 2, "disagree": 0}, "on_each_pair's_order": {"agree": 1, "disagree": 0}}, "all methods": {"on_each_member's_sign": {"agree": 2, "disagree": 0}, "on_each_pair's_order": {"agree": 1, "disagree": 0}}, "HSE06-D3(BJ) against r²SCAN+rVV10": {"on_each_member's_sign": {"agree": 2, "disagree": 0}, "on_each_pair's_order": {"agree": 1, "disagree": 0}, "mean_difference": -0.105, "mean_absolute_difference_as_percent_of_the_mean_size": 13.5, "mean_absolute_difference_in_changes_between_members_as_percent_of_their_mean_size": 14.3}, "rev-vdW-DF2 against r²SCAN+rVV10": {"on_each_member's_sign": {"agree": 2, "disagree": 0}, "on_each_pair's_order": {"agree": 1, "disagree": 0}, "mean_difference": 0.105, "mean_absolute_difference_as_percent_of_the_mean_size": 13.5, "mean_absolute_difference_in_changes_between_members_as_percent_of_their_mean_size": 16.5}, "RPBE against r²SCAN+rVV10": {"on_each_member's_sign": {"agree": 2, "disagree": 0}, "on_each_pair's_order": {"agree": 1, "disagree": 0}, "mean_difference": 0.05, "mean_absolute_difference_as_percent_of_the_mean_size": 10.3, "mean_absolute_difference_in_changes_between_members_as_percent_of_their_mean_size": 17.6}}}, {"quantity": "the segregation energy from a deep layer to the lowest site in the second outermost layer of the atoms that it replaces, with any cover left in place, in eV", "methods_and_checks": ["Plane-wave PAW DFT on slabs in the DFT code, with no zero-point terms. The structures were relaxed with r²SCAN+rVV10, and any other method is a single point on those. This sort of step missed our check against measurements. Against 6 measured segregation enthalpies on Si(001) and Ge(001), r²SCAN+rVV10 was off by 0.29 eV on average (53% of their mean size), and too low in 4. On the same structures the error was 0.30 eV (53%) in HSE06-D3(BJ), 0.26 eV (47%) in rev-vdW-DF2, 0.28 eV (51%) in RPBE. Of 9 differences over 0.3 eV between those cases, r²SCAN+rVV10 had the right sign in 8, and was off by 0.39 eV (72%) on average. The references are all one laboratory's, from growth that may not have reached equilibrium, and no compound was checked. RPBE has no dispersion term, so can put a state that dispersion binds, as it does a large adsorbed molecule, far too high. The methods' agreement is therefore also counted without it. "], "members": [{"member": "Ge, in a cell of four dimers", "note": "Its own record lists a doubt.", "r²SCAN+rVV10": 0.05, "HSE06-D3(BJ)": 0.02, "rev-vdW-DF2": 0.04, "RPBE": 0.02}, {"member": "Si", "note": "Its own record lists a doubt. On a finer k-mesh, r²SCAN+rVV10 gives -0.6 eV. The program warned of one of its states in HSE06-D3(BJ).", "r²SCAN+rVV10": -0.63, "HSE06-D3(BJ)": -0.8, "rev-vdW-DF2": -0.5, "RPBE": -0.49}], "agreement": {"margin": 0.03, "all methods but RPBE": {"on_each_member's_sign": {"agree": 1, "disagree": 0, "too_close_to_tell": 1}, "on_each_pair's_order": {"agree": 1, "disagree": 0}}, "all methods": {"on_each_member's_sign": {"agree": 1, "disagree": 0, "too_close_to_tell": 1}, "on_each_pair's_order": {"agree": 1, "disagree": 0}}, "HSE06-D3(BJ) against r²SCAN+rVV10": {"on_each_member's_sign": {"agree": 1, "disagree": 0, "too_close_to_tell": 1}, "on_each_pair's_order": {"agree": 1, "disagree": 0}, "mean_difference": -0.1, "mean_absolute_difference_as_percent_of_the_mean_size": 29.4, "mean_absolute_difference_in_changes_between_members_as_percent_of_their_mean_size": 20.6}, "rev-vdW-DF2 against r²SCAN+rVV10": {"on_each_member's_sign": {"agree": 2, "disagree": 0}, "on_each_pair's_order": {"agree": 1, "disagree": 0}, "mean_difference": 0.06, "mean_absolute_difference_as_percent_of_the_mean_size": 20.6, "mean_absolute_difference_in_changes_between_members_as_percent_of_their_mean_size": 20.6}, "RPBE against r²SCAN+rVV10": {"on_each_member's_sign": {"agree": 1, "disagree": 0, "too_close_to_tell": 1}, "on_each_pair's_order": {"agree": 1, "disagree": 0}, "mean_difference": 0.055, "mean_absolute_difference_as_percent_of_the_mean_size": 25.0, "mean_absolute_difference_in_changes_between_members_as_percent_of_their_mean_size": 25.0}}}]}